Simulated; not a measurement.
{"formula": "GaAl2Sb3", "space_group": "Cc", "property": "dielectric response", "method": {"name": "r²SCAN perturbation theory for the field, and r²SCAN+rVV10 finite displacements for the vibrations, at 0 K", "program": "dft", "known_error": "In our tests against measurements, in r²SCAN, electronic permittivities of main-group and closed-shell compounds were typically 4% too high (65 crystals), and static ones under 20 were 4% off (85, mostly measured at room temperature)."}, "notes": ["In our tests on crystals that have gaps under 1.5 eV and no Pb or Bi, the electronic permittivity was up to 40% off.", "The indices and the reflectance, at normal incidence, hold well below the gap and above the vibrations, and the polarisability is by Clausius and Mossotti's relation. A single permittivity is a mean over directions, and the single index and the reflectance follow from the mean electronic permittivity. The principal indices are listed lowest first, and the birefringence is their spread.", "Tensors have x along a and y in the plane of a and b, and a Born tensor is that of the atom at its site's listed position, with a row for each direction of the field. An element's sites are numbered in the structure's order.", "The listed frequencies are harmonic, at Γ and transverse, with each degenerate set given once. Stability away from Γ wasn't calculated.", "The static permittivity is for a cell that keeps its shape, so it leaves out any part from a piezoelectric strain.", "The values leave out spin–orbit coupling.", "The remaining notes are on the crystal's structure and ground state.", "The gap in r²SCAN+rVV10 is typically 20 to 30% too narrow, by our tests.", "With spin–orbit coupling a gap in r²SCAN+rVV10 is usually too narrow, so it needn't be nearer the real one than the gap without."], "caution": "Some of these results are doubtful; see the notes after them.", "structure": {"cell": {"a": 7.518, "b": 13.024, "c": 7.519, "beta": 109.38}, "sites": [["Ga", "4a", 0, 0.0828, 0], ["Al", "4a", -0.0003, 0.2496, 0.5], ["Al", "4a", 0.0005, 0.4165, 1.0003], ["Sb", "4a", 0.1244, 0.0826, 0.3736], ["Sb", "4a", 0.1244, 0.2489, 0.8752], ["Sb", "4a", 0.1266, 0.4166, 0.3756]], "relaxed_in": "r²SCAN+rVV10", "starting_structure": "a calculated one from the Alexandria database"}, "values": {"static_permittivity": 12.7, "electronic_permittivity": 11.5, "ionic_permittivity": 1.28, "refractive_index": 3.39, "principal_refractive_indices": [3.381, 3.385, 3.39], "birefringence": 0.009, "reflectance_below_the_gap": 0.296, "electronic_polarisability_Å3_per_formula_unit": 32.2, "static_permittivity_tensor": [[12.7, 0, 0], [0, 12.7, 0], [0, 0, 12.8]], "electronic_permittivity_tensor": [[11.5, 0, 0], [0, 11.4, 0], [0, 0, 11.5]], "born_charges_e": [{"site": "Ga", "mean": 1.91, "tensor": [[1.92, -0.02, 0], [-0.02, 1.9, -0.07], [0, 0.09, 1.9]]}, {"site": "Al1", "mean": 1.75, "tensor": [[1.76, 0.07, -0.02], [-0.14, 1.74, -0.1], [-0.02, 0.13, 1.74]]}, {"site": "Al2", "mean": 1.75, "tensor": [[1.73, 0.09, 0.04], [-0.12, 1.78, -0.01], [0.05, 0.03, 1.75]]}, {"site": "Sb1", "mean": -1.74, "tensor": [[-1.82, 0.09, -0.06], [0.09, -1.74, -0.04], [-0.01, -0.1, -1.67]]}, {"site": "Sb2", "mean": -1.83, "tensor": [[-1.86, 0.08, 0.01], [0.1, -1.78, 0], [0.02, -0.09, -1.85]]}, {"site": "Sb3", "mean": -1.84, "tensor": [[-1.74, 0, 0.03], [0.02, -1.9, 0.03], [-0.03, -0.02, -1.88]]}], "infrared_active_frequencies_cm-1": [48, 49, 65, 67, 74, 78, 92, 93, 98, 98, 139, 140, 142, 142, 154, 202, 203, 205, 207, 209, 213, 297, 300, 301, 303, 304, 307, 310, 312, 317, 317, 319, 324], "permittivity_that_each_adds": [0.0, 0.0, 0.0, 0.01, 0.02, 0.0, 0.02, 0.01, 0.01, 0.0, 0.0, 0.0, 0.0, 0.0, 0.0, 0.02, 0.03, 0.1, 0.0, 0.08, 0.1, 0.0, 0.01, 0.0, 0.0, 0.0, 0.04, 0.07, 0.01, 0.28, 0.29, 0.18, 0.0], "other_optical_frequencies_cm-1": [], "highest_polar_longitudinal_frequency_cm-1": 329}, "ground_state": {"method": "r²SCAN+rVV10", "program": "dft", "energy_above_hull_meV_per_atom": 3, "magnetic_order": "none"}, "notes_on_the_results": {"notes": ["The least direct gap is only 1.28 eV in r²SCAN, whose gaps are usually too narrow, so the electronic permittivity and the figures that follow from it may be too large. In our tests r²SCAN's ε∞ was 7% above measurement in GaAs, but 29% in Cu₂O, whose band edge has d states.", "Of the 1.28 that the ions add to the mean permittivity, 0.29 comes from the vibration at 317 cm⁻¹ (kinetic energy 84% Al and 16% Sb), 0.28 from that at 317 cm⁻¹ (84% Al and 16% Sb) and 0.18 from that at 319 cm⁻¹ (87% Al and 13% Sb). The lowest vibration that adds 0.1 or more is at 205 cm⁻¹ (68% Ga and 29% Sb), and adds 0.10. The polar vibrations' mean frequency, weighted by what each adds and taken over inverse squares, is 265 cm⁻¹. That leaves out those under 98 cm⁻¹, which together add only 0.06.", "The lowest optical vibration's kinetic energy is 72% Sb and 19% Ga, and the highest one's 95% Al."]}, "run_times": {"this_property": ["r²SCAN+rVV10 finite-difference Γ-point phonons with their ground state (12 atoms, 4×4×4 k-mesh): 3.4 min on 16 vCPUs (AMD EPYC).", "r²SCAN DFPT permittivity and Born charges with their ground state (12 atoms, 4×4×4 k-mesh, 6×6×6 k-mesh for the density and further k-points of its own for the field's response): 4.2 min on 16 vCPUs (AMD EPYC).", "Together these used 2.0 vCPU-hours."]}}